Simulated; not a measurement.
{"formula": "Rb2Pa(BO3)2", "space_group": "R-3m", "property": "relaxed structure and formation energy", "method": {"name": "r²SCAN", "program": "dft", "known_error": "On compounds of Pa to Cm in our tests, with or without rVV10, it missed over 50 measured formation enthalpies by 0.07 to 0.08 eV per atom and 147 volumes by 2.2% on average. Its competing phases and elements may have used any of our builds. Put on one zero, their energies agreed within 0.13 meV per atom in nine of ten, but about one magnetic run in fifty ended in another state."}, "notes": ["A learned potential took the relaxation's first steps, and DFT finished it. No distortion of lower symmetry was looked for, except any that an order of spins or orbitals brings, so the crystal may be unstable against one.", "The values with spin–orbit coupling rest on a further run, with no atom moved and the spins started along c. All the others leave it out. With Pa to Cm we haven't tested the coupling's effect on the formation energy against measurement, and it can differ much between functionals and between programs.", "The hull is built from a list of measured and predicted phases of these elements, in the same method. Most of those were relaxed by a learned potential and then loosely by DFT, which in a few left the potential's cell as it was.", "In our tests the cohesive energies of Th to Cm missed by up to 1 eV per atom.", "Our list of phases has no other structure of this formula, so none was compared.", "Few compounds of Pa have been made, so a missing competing phase is likelier than usual.", "A partly filled 5f shell has several states in r²SCAN, and a calculation can end in one that is up to 0.1 eV per atom above the lowest, with another gap and another ranking of the magnetic orders.", "The moments on protactinium are the spins alone, without the orbital moment, which opposes the spin and is usually as large or larger. The real moments on protactinium, and their order, may be quite different, or they may vanish.", "Protactinium has no stable isotope, so this crystal is radioactive.", "Its gap is called direct or indirect in the zone of the magnetic cell, which is twice as large as the crystal's primitive cell and folds its bands. r²SCAN puts the filled 5f levels of protactinium too high and the empty ones too low, so the real gap may be much wider than r²SCAN's, as it was by 1.5 to 2 eV in our tests of three dioxides.", "With spin–orbit coupling a gap in r²SCAN is usually too narrow, so it needn't be nearer the real one than the gap without.", "r²SCAN can choose the wrong magnetic order, or give one to a crystal that really has none."], "caution": "Some of these results are doubtful; see the notes after them.", "structure": {"cell": {"a": 5.553, "c": 18.915}, "sites": [["Rb", "6c", 0, 0, 0.2086], ["Pa", "3a", 0, 0, 0], ["B", "6c", 0, 0, 0.4047], ["O", "18h", 0.1436, 0.8564, 0.5951]], "relaxed_in": "r²SCAN", "before_relaxation": {"source": "a calculated one from the Alexandria database", "space_group": "R-3m", "cell": {"a": 5.591, "c": 19.437}, "sites": [["Rb", "6c", 0, 0, 0.2101], ["Pa", "3a", 0, 0, 0], ["B", "6c", 0, 0, 0.4026], ["O", "18h", 0.1437, 0.8563, 0.5971]]}}, "values": {"formation_energy_eV_per_atom": -2.818, "energy_above_hull_meV_per_atom": 15, "cohesive_energy_eV_per_atom": 6.21, "band_gap_eV": 1.29, "gap_is_direct": false, "least_direct_gap_eV": 1.33, "density_g_per_cm3": 5.13, "volume_Å3_per_atom": 15.3, "magnetic_order": "antiferromagnetic", "kind_of_order_is_decided_in_this_method": false, "net_moment_μB_per_formula_unit": 0.0, "formation_energy_with_spin_orbit_eV_per_atom": -2.818, "band_gap_with_spin_orbit_eV": 1.17, "dimensions_of_bonding": 3, "is_polar": false, "nearest_neighbours_Å": {"B–O": 1.38, "Pa–O": 2.27, "Rb–O": 2.96}, "neighbours": {"Rb": "9 O (6 at 2.96 and 3 at 3.17 Å)", "Pa": "6 O at 2.27 Å [PaO₆ octahedron]", "B": "3 O at 1.38 Å", "O": "1 B at 1.38 Å, 1 Pa at 2.27 Å and 3 Rb (2 at 2.96 and 1 at 3.17 Å)"}, "shortest_distances_of_other_pairs_Å": {"Rb–B": 3.36, "Rb–Rb": 3.58, "Rb–Pa": 3.94}, "lowest_mixture_of_other_formulas": [{"formula": "RbPaO3", "space_group": "Pm-3m", "share_of_atoms": 0.428, "formation_energy_eV_per_atom": -3.357, "structure_is_from": "the Materials Project"}, {"formula": "Rb2B4O7", "space_group": "P-1", "share_of_atoms": 0.417, "formation_energy_eV_per_atom": -2.558, "structure_is_from": "the Materials Project"}, {"formula": "RbBO2", "space_group": "R-3c", "share_of_atoms": 0.128, "formation_energy_eV_per_atom": -2.44, "structure_is_from": "the Materials Project"}, {"formula": "PaB4", "space_group": "P4/mbm", "share_of_atoms": 0.027, "formation_energy_eV_per_atom": -0.643, "structure_is_by_analogy": true}], "energy_above_that_mixture_meV_per_atom": 15}, "notes_on_the_results": {"notes": ["The lowest orders that were compared lie within 1 meV per magnetic atom of each other, so in this method the crystal would order only below about 10 K, if at all, unless other pairs of spins couple more strongly.", "Through its 6 O, Pa shares corners with 6 B. Through its 3 O, B shares corners with 3 Pa. That count leaves out Rb.", "The formation energy is relative to bcc Rb, tetragonal Pa, α-rhombohedral B and O₂ molecules.", "The magnetic order is undecided, since the lowest states are too close to rank with confidence.", "The gap depends on the order: in r²SCAN and on the same k-points, another state, with a net moment of 1.0 μB per formula unit, has a gap that is 0.17 eV narrower."]}, "run_times": {"relaxation_and_ground_state": ["The learned potential PET-MAD, first guess at the structure, which DFT may not use (11 atoms): 17 s on 4 vCPUs (Intel Xeon).", "r²SCAN single point, 9 runs: from 7 s (11 atoms, 50 k-points, light settings) to 25 s (22 atoms, 32 k-points, spin-polarised, light settings) on 4 vCPUs (Intel Xeon), summing to 2.4 min.", "r²SCAN single point (22 atoms, 144 k-points, spin-polarised): 17 s on 16 vCPUs (Intel Xeon).", "r²SCAN relaxation (11 atoms, 108 k-points, spin-polarised, 7 steps): 8 s on 16 vCPUs (Intel Xeon).", "r²SCAN single point with band energies, 4 runs (22 atoms, spin-polarised): from 19 s (144 k-points, bands at 37 k-points) to 38 s (144 k-points, bands at 84 k-points) on 16 vCPUs (Intel Xeon), summing to 1.7 min.", "r²SCAN+SOC single point with band energies, 2 runs (22 atoms, 18 k-points): 22 s (bands at 13 k-points) and 27 s (with a search for the band edges over many further k-points) on 16 vCPUs (Intel Xeon).", "Together these used 58 vCPU-minutes."]}}